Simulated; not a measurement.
{"formula": "Ti2Mn3Al", "space_group": "P6_3/mmc", "property": "electric field gradients and quadrupole couplings", "method": {"name": "r²SCAN", "program": "dft", "known_error": "In our tests on 74 crystals, none a known magnet or with a U, 83 quadrupole couplings lay typically 10% from the measured ones, but small ones can be far off, and in four salts with nearly degenerate d orbitals Fe's Mössbauer splittings were mostly 1.6 to 3 times too large."}, "notes": ["The gradients are for atoms at rest. Vzz is the tensor's principal value of largest size. A coupling is the size of eQVzz/h, for the isotope's tabulated quadrupole moment Q (Stone, IAEA, INDC(NDS)-0833, 2021).", "The remaining notes are on the crystal's structure and ground state.", "A non-collinear magnetic order, of which none was calculated, may be lower.", "r²SCAN can give a metal moments that are too large, or that the real one lacks, and can choose the wrong order."], "caution": "Some of these results are doubtful; see the notes after them.", "structure": {"cell": {"a": 4.994, "c": 8.134}, "sites": [["Ti", "4f", "1/3", "2/3", 0.0681], ["Mn", "6h", 0.8273, 0.6546, 0.25], ["Al", "2a", 0, 0, 0]], "relaxed_in": "r²SCAN", "starting_structure": "a guess, made by putting other elements into a known structure and scaling its cell"}, "values": {"sites": {"Ti": {"Vzz_1e21_V_per_m2": -0.98, "asymmetry": 0.85, "isotope": "49Ti", "quadrupole_coupling_size_MHz": 5.82, "highest_NQR_line_MHz": 1.15}, "Mn": {"Vzz_1e21_V_per_m2": -3.03, "asymmetry": 0.18, "isotope": "55Mn", "quadrupole_coupling_size_MHz": 24.2, "highest_NQR_line_MHz": 7.21}, "Al": {"Vzz_1e21_V_per_m2": -1.68, "asymmetry": 0.1, "Vzz_axis": "at 41° to its shortest bond (to Mn)", "isotope": "27Al", "quadrupole_coupling_size_MHz": 5.95, "highest_NQR_line_MHz": 1.78}}}, "ground_state": {"method": "r²SCAN", "program": "dft", "energy_above_hull_meV_per_atom": 50, "magnetic_order": "antiferromagnetic"}, "notes_on_the_results": {"notes": ["Among the atoms of Al, Vzz lies along 2 different directions.", "By Löwdin's projections, Al's p orbital along the axis of Vzz holds 1.00 electrons, and the two across it 0.98 each on average. These counts move charge from anions to cations, so they compare only between sites with like neighbours, and to about 0.03 electron. In our tests an imbalance of under 0.2 electron followed the gradient poorly.", "At Ti and Mn, a coarser mesh of k-points may change the gradient by up to a quarter, or by 0.04 × 10²¹ V/m² where it is small.", "The gradients are those of the magnetic state, whose order, uneven filling of the orbitals or slight distortion can give a site a gradient or an asymmetry that the structure's symmetry forbids. Where it makes a site's atoms differ, the largest is given. Vzz runs from −3.03 to +2.53 at Mn. An NQR line leaves out the hyperfine field of that order, which would split it.", "Where the asymmetry is near 1, Vzz's sign and axis say little.", "The remaining notes are on the crystal's structure and ground state.", "In its magnetic order, a distortion strains the crystal by up to 3.0% and shifts atoms by up to 0.04 Å, which is averaged out in the structure that is given."]}, "run_times": {"this_property": ["r²SCAN single point with electric field gradients, 2 runs (12 atoms, spin-polarised): 52 s (500 k-points) and 2.0 min (1,024 k-points) on 16 vCPUs (AMD EPYC).", "r²SCAN single point (12 atoms, 500 k-points, spin-polarised): 74 s on 16 vCPUs (AMD EPYC).", "Together these used 65 vCPU-minutes."]}}